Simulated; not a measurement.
{"formula": "Y2Si2O7", "space_group": "Pnma", "property": "surface energy and band edges", "of": {"face": "(0 1 0)", "termination": "Y, with 2 O at 0.76 Å beneath it as cut"}, "method": {"name": "r²SCAN on a slab, with HSE06 for the band edges that are marked so", "program": "dft", "known_error": "In our tests on ten faces, ionisation energies were on average 0.4 eV off in HSE06 and 0.8 in r²SCAN, and up to 1.1 and 1.7 too low (MgO), and seven faces' affinities 0.3 and 0.4 eV off on average, and up to 0.9 and 1.2; the surface energy is untested."}, "notes": ["The band edges are the crystal's own, and leave out the face's states in the gap.", "The cut isn't flat, but goes round some atoms.", "The cut breaks 23.2 Y–O (2.30 to 2.49 Å) bonds per nm², for the two new faces together.", "The slab is bare and stoichiometric. A learned potential (PET-OMat) chose its cut and starting positions, from which r²SCAN relaxed it, with its middle held. A reconstruction may have been missed.", "The remaining notes are on the crystal's structure and ground state.", "The gap in r²SCAN is typically 20 to 30% too narrow, by our tests."], "caution": "Some of these results are doubtful; see the notes after them.", "structure": {"cell": {"a": 13.68, "b": 8.154, "c": 5.032}, "sites": [["Y", "8d", 0.1255, 0.0096, 0.1605], ["Si", "4c", 0.1812, 0.25, 0.6222], ["Si", "4c", 0.4595, 0.25, 0.1246], ["O", "4c", 0.0797, 0.25, 0.4391], ["O", "4c", 0.1552, 0.25, 0.9336], ["O", "4c", 0.3995, 0.25, 0.8482], ["O", "8d", 0.0476, 0.5812, 0.7913], ["O", "8d", 0.2328, 0.0858, 0.5115]], "relaxed_in": "r²SCAN", "starting_structure": "a calculated one from the Materials Project", "slab": {"atoms": 132, "thickness_A": 24.5, "surface_cell": {"a": 5.03, "b": 13.68, "gamma": 90.0}}}, "values": {"surface_energy_J_per_m2": 1.65, "ionisation_energy_eV": 4.51, "electron_affinity_eV": -1.44, "ionisation_energy_hse06_eV": 5.28, "electron_affinity_hse06_eV": -1.75, "gap_at_face_eV": 3.35, "filled_surface_states_above_valence_top_eV": 0.19, "empty_surface_states_below_conduction_bottom_eV": 2.41, "tensile_surface_stress_averaged_over_directions_N_per_m": -0.8, "outer_atoms_move_out_from_slab_middle_A": {"Y": -0.49}}, "ground_state": {"method": "r²SCAN", "program": "dft", "energy_above_hull_meV_per_atom": 5, "magnetic_order": "none"}, "notes_on_the_results": {"notes": ["The lowest of the face's empty states lies only 0.97 eV under the vacuum level, and so may reach well outside the face.", "The remaining notes are on the crystal's structure and ground state.", "The crystal lies 5 meV per atom above another structure of this formula, a measured one (COD 2013549) in space group C2/m."]}, "run_times": {"this_property": ["The learned potential PET-OMat, first guess at the structure, which DFT may not use (44 atoms): 21 s on 4 vCPUs (AMD EPYC).", "The learned potential PET-OMat, screening and relaxations of candidate slabs, 4 runs: from 2.0 min (at most 128 atoms, 1 face) to 11 min (at most 200 atoms, 8 faces) on 16 vCPUs (Intel Xeon), summing to 19 min.", "r²SCAN relaxation in a fixed cell, 6 runs (cell with vacuum): from 14 s (44 atoms, 8 k-points, 6 steps) to 77 s (132 atoms, 4 k-points, 7 steps) on 16 vCPUs, summing to 4.7 min.", "r²SCAN single point, 5 runs (44 atoms): from 21 s (20 k-points) to 41 s (12 k-points, cell with vacuum) on 4 vCPUs (Intel Xeon), summing to 2.6 min.", "r²SCAN single point, 7 runs (cell with vacuum): from 11 s (88 atoms, 3 k-points) to 1.9 min (132 atoms, 4 k-points) on 16 vCPUs (Intel Xeon), summing to 5.1 min.", "r²SCAN single point with band energies, 3 runs (cell with vacuum): from 98 s (88 atoms, 12 k-points, bands at 22 k-points) to 2.1 min (132 atoms, 4 k-points, bands at 13 k-points) on 16 vCPUs (Intel Xeon), summing to 5.8 min.", "r²SCAN single point with band energies (44 atoms, 18 k-points, bands at 1 k-point): 28 s on 4 vCPUs (Intel Xeon).", "HSE06 single point with band energies (44 atoms, 18 k-points, bands at 1 k-point): 32 s on 32 vCPUs (AMD EPYC).", "HSE06 single point, 3 runs (cell with vacuum): from 38 s to 3.5 min (both of those: 88 atoms, 3 k-points) on 16 vCPUs, summing to 5.3 min.", "Together these used 11 vCPU-hours.", "These runs were for 3 cuts of its faces together."]}}